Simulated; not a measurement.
{"formula": "Mg3Fe2O5", "space_group": "P-1", "property": "Bader charges", "method": {"name": "r²SCAN+U (U = 2.5 eV on Fe), with Bader's analysis of the density", "program": "our DFT code", "known_error": "In our tests on over 100 crystals, our DFT code's and VASP's mean charges of an element differed by 0.01 e in the median, and by about 0.3 e at most, in perchlorates, where our DFT code's match a calculation with all the electrons."}, "notes": ["Sites are numbered by element in the order of the structure's list, and are given only where an element's atoms differ by 0.05 e or more.", "A Bader charge is not an oxidation state: in a salt it's usually smaller, and in an alloy it also counts how the atoms share the space.", "Our own script averages the atoms' charges, and gives any maximum of the density on a bond between two like atoms of a non-metal or metalloid to those atoms.", "The remaining notes are on the crystal's structure and ground state.", "The crystal's structure is within 0.1 Å of space group C2/m.", "In our tests on oxides, the gap in r²SCAN with a U missed measured ones by 0.5 eV on average, and was about as often too wide as too narrow.", "r²SCAN+U can choose the wrong magnetic order, or give one to a crystal that really has none.", "With a U, an order of the d orbitals can distort a crystal far more than it really does."], "caution": "The crystal's structure or ground state is in some doubt; see the notes after the results.", "structure": {"cell": {"a": 4.206, "b": 5.21, "c": 5.233, "alpha": 81.6, "beta": 66.64, "gamma": 66.86}, "sites": [["Mg", "1a", 0, 0, 0], ["Mg", "2i", 0.3992, 0.8032, 0.3953], ["Fe", "2i", 0.1959, 0.4025, 0.2044], ["O", "1d", 0.5, 0, 0], ["O", "2i", 0.1038, 0.186, 0.6112], ["O", "2i", 0.3055, 0.6031, 0.7871]], "relaxed_in": "r²SCAN+U (U = 2.5 eV on Fe)", "starting_structure": "a calculated one from the Materials Project"}, "values": {"mean_charges_e": {"Mg": 1.75, "Fe": 1.4, "O": -1.61}, "charges_of_unlike_sites_e": {"O1": -1.63, "O2": -1.63, "O3": -1.57}, "mean_basin_volumes_Å3": {"Mg": 4.5, "Fe": 9.1, "O": 13.0}}, "ground_state": {"method": "r²SCAN+U", "program": "our DFT code", "energy_above_hull_meV_per_atom": 16, "magnetic_order": "antiferromagnetic"}, "notes_on_the_results": {"notes": ["The remaining notes are on the crystal's structure and ground state.", "The crystal's relaxation began in space group C2/m with 10 atoms in the primitive cell, and didn't keep that symmetry.", "Learned potentials relaxed some other structures of this formula and put them higher, and DFT didn't calculate them, so one may still be lower.", "The lowest calculated mixture of competing phases rests on the fitted energy of Fe, with which that metal's compounds are usually off by 0.1 eV for each of its atoms, and seldom by over 0.3. Alloys and other metal-rich compounds of Fe are left out in r²SCAN+U, and one of them might lower the mixture."]}, "run_times": {"this_property": ["Our DFT code, r²SCAN+U single point with Bader charges (20 atoms, 320 k-points, spin-polarised): 50 s on 16 vCPUs (AMD EPYC)."]}}